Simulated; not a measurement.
{"material": "amorphous SiO₂/largely crystalline HfO₂ with an oxide layer of 50% Cs and 50% Nb", "family": "dipole layers between amorphous silica and largely crystalline hafnia", "design": {"dopant": "Cs", "codopant": "Nb", "share": 50}, "added_cations_1e14_per_cm2": {"Cs": 3.63, "Nb": 3.63}, "method": "Learned potentials made this structure. NEP89 quenched the two films, and PET-MAD relaxed them, and then, with every mass set to 25 u, melted the middle of the stack at 5000 K, held it at 3200 K for 4.5 ps, cooled it to 1400 K in 9 ps and then to 100 K, and relaxed it. r²SCAN at 500 eV (PAW, Γ point, dipole correction) then relaxed it for up to 12 steps, towards 0.12 eV/Å. Atoms tagged 0 stayed where the potentials put them, and those tagged 2 moved as one body. The undoped stacks' and crystalline oxides' values were calculated beforehand in the DFT code, with the same PAW files. A threshold shift is the vacuum step of a blank, which is the same stack with a layer of HfO₂, less this stack's.", "check_against_measurements": "This method missed its check: for six elements, differences between mean shifts were 0.32 V off, where 0.25 was allowed and predicting no change gives 0.44. That supports a large change's direction, and not its size. The other quantities are unchecked. No measured shift was compared for Cs. No measured shift was compared for Nb.", "limits": "There is no silicon channel, gate metal or fixed charge, and the layer was put at the interface by hand. The potentials have no explicit long-range electrostatics. PET-MAD's energies favour large dipoles more than r²SCAN's do, so it probably exaggerates differences between layers. The slab's free faces can set its gap. The melt's height is fixed by an assumed volume for each oxide, which the added thickness mostly repeats.", "note": "This is one small glass. Its step scatters from glass to glass by 0.6 to 1.2 V, depending on the layer, so only the mean of many is a prediction. A state's shares are as the DFT code divides it among the atoms, and another division would give other shares.", "zero_of_the_shifts": "The blank only adds HfO₂ to HfO₂, which should shift nothing, yet its vacuum step lies 0.26 ± 0.05 V from that of the stack with no layer, for an unknown cause. So the zero of these shifts is unsure by about that much, and those from the blank were mostly more negative than the measured ones.", "threshold_shift_of_all_cells_V": {"mean": -1.12, "standard_error": 0.103, "cells": 126, "mean_from_the_stack_with_no_layer": -0.86}, "r2SCAN": {"vacuum_step_hafnia_less_silica_eV": -0.09, "slab_gap_eV": 3.462, "highest_filled_state_shares": {"O": 0.95, "Si": 0.0, "Hf": 0.05, "Nb": 0.0, "Cs": 0.0}, "lowest_empty_state_shares": {"O": 0.31, "Si": 0.0, "Hf": 0.05, "Nb": 0.62, "Cs": 0.01}, "threshold_shift_V": -1.494, "largest_force_left_eV_per_angstrom": 0.831, "dopants": {"Cs": {"effective_coordination_number": 5.34, "oxygen_bond_angstrom": 3.08, "share_of_its_oxygens_on_Si": 0.26, "share_of_its_oxygens_on_Hf": 0.53}, "Nb": {"effective_coordination_number": 4.53, "oxygen_bond_angstrom": 1.913, "share_of_its_oxygens_on_Si": 0.06, "share_of_its_oxygens_on_Hf": 0.72}}, "Si_O_Si_bridges": 47, "oxygens_on_one_Si": 2, "O_O_bonds": 0}, "structure_from_the_learned_potentials": {"cell_angstrom": [10.5, 10.5, 30.0], "elements": "O O Si O O O O Si O O O Si O O O Si O Si Si O O O O O O O Si O Si Si O O O Si O O Si O Si O Si O O O O Si O O Si O Si O O O O Si O O Si O O Si Si O O Si Si O Si Si O O O Hf O Hf O Hf Hf Hf Hf Hf O O O O O Hf O O O O O O O Hf O Hf O Hf O Hf O O Hf O Hf O Hf O O O Hf O O O O Hf O O O O O Hf O Hf Hf O O O Hf O Hf O O O O Hf O Hf O O O O O Nb O O O O O O O O Cs Cs Cs O Nb O Nb O Nb Cs", "tags": "01110110011110011111010011011001010100000110011000001100011110110000110111122212122222121112121122212221112212111122212212121121121111112222212111111111111111111111", "positions_angstrom": [[8.967, 6.445, 8.167], [9.914, 10.457, 12.646], [2.195, 2.789, 11.575], [5.006, 6.733, 9.77], [9.405, 0.626, 8.053], [8.54, 6.34, 12.403], [9.229, 4.932, 10.276], [9.169, 3.607, 6.298], [5.308, 5.463, 5.339], [5.485, 3.092, 13.069], [7.841, 8.996, 12.501], [7.591, 7.527, 11.862], [3.546, 7.799, 11.687], [7.286, 8.563, 7.931], [1.901, 3.538, 7.58], [0.751, 0.301, 11.808], [8.396, 0.121, 10.476], [2.034, 4.364, 8.96], [9.614, 10.342, 9.426], [2.849, 9.47, 9.69], [4.008, 9.13, 7.42], [3.628, 4.701, 9.117], [6.119, 5.39, 7.772], [0.86, 5.498, 8.84], [4.608, 10.258, 11.398], [9.073, 7.144, 18.972], [3.455, 10.267, 8.415], [7.683, 3.811, 11.984], [3.266, 9.328, 11.249], [6.698, 5.622, 6.22], [3.082, 10.198, 5.258], [0.458, 0.272, 10.214], [2.336, 0.606, 7.591], [8.367, 10.464, 12.103], [7.866, 4.524, 5.873], [1.134, 1.79, 12.233], [9.377, 0.523, 6.426], [7.292, 7.122, 5.864], [1.704, 3.716, 5.977], [3.676, 7.601, 5.124], [1.979, 0.696, 5.996], [1.988, 9.792, 12.159], [6.054, 7.201, 12.182], [3.804, 6.419, 7.304], [4.608, 0.813, 8.938], [4.288, 4.19, 13.089], [6.057, 2.006, 10.768], [8.884, 2.026, 5.974], [8.414, 7.812, 8.841], [9.402, 3.874, 7.883], [4.685, 5.792, 8.495], [0.396, 0.261, 5.849], [1.607, 3.621, 10.336], [2.801, 3.56, 12.864], [2.661, 4.949, 5.414], [9.754, 5.168, 8.788], [0.123, 4.007, 5.616], [10.198, 4.322, 12.754], [6.733, 2.545, 12.144], [4.394, 5.307, 11.948], [7.733, 7.572, 10.263], [7.172, 8.71, 6.297], [9.005, 4.804, 11.884], [3.427, 1.976, 10.939], [8.358, 9.813, 5.928], [4.127, 9.036, 5.803], [3.829, 6.07, 5.721], [2.122, 2.226, 5.42], [4.761, 6.764, 11.37], [4.728, 1.148, 10.517], [5.762, 9.239, 5.631], [9.703, 8.769, 9.066], [7.047, 2.889, 17.368], [7.463, 3.144, 19.284], [2.038, 1.91, 19.151], [3.838, 9.406, 23.341], [0.337, 5.525, 24.821], [2.086, 1.57, 24.444], [5.539, 1.637, 16.865], [7.334, 4.162, 23.351], [5.617, 5.696, 20.754], [2.087, 6.822, 24.449], [9.077, 5.572, 22.87], [7.339, 7.97, 24.876], [9.074, 0.321, 22.858], [0.336, 7.968, 24.872], [5.281, 1.684, 18.962], [0.336, 4.159, 23.346], [3.789, 9.657, 21.253], [4.072, 4.717, 14.615], [0.353, 1.7, 21.072], [5.589, 8.292, 23.06], [7.284, 1.675, 20.716], [2.085, 5.571, 22.866], [9.14, 4.394, 19.207], [0.434, 8.408, 19.434], [7.334, 2.717, 24.874], [7.336, 9.408, 23.341], [9.083, 3.046, 23.058], [9.072, 5.781, 20.673], [9.086, 8.292, 23.057], [0.335, 9.407, 23.343], [7.331, 0.275, 24.816], [3.814, 4.453, 21.166], [7.31, 8.424, 19.53], [9.078, 9.599, 19.285], [9.082, 1.571, 24.444], [5.585, 3.045, 23.06], [2.094, 0.549, 20.722], [5.588, 5.574, 22.868], [3.824, 1.71, 21.004], [0.386, 9.682, 21.126], [0.364, 3.091, 19.621], [5.29, 10.177, 17.053], [3.838, 0.272, 24.814], [2.088, 3.042, 23.055], [0.337, 2.715, 24.867], [9.09, 0.546, 20.694], [5.584, 0.322, 22.856], [3.837, 7.966, 24.872], [7.331, 6.926, 20.868], [2.087, 8.292, 23.057], [9.246, 1.901, 19.121], [5.588, 6.821, 24.454], [3.958, 1.714, 15.401], [3.781, 3.141, 19.496], [5.584, 1.568, 24.444], [8.66, 9.043, 15.565], [7.389, 4.439, 21.176], [0.328, 0.274, 24.814], [5.551, 0.566, 20.721], [1.419, 3.33, 15.933], [2.07, 5.765, 20.742], [7.352, 9.707, 21.201], [0.393, 8.33, 17.381], [2.04, 4.398, 19.267], [7.333, 5.525, 24.832], [9.085, 6.822, 24.453], [3.833, 2.714, 24.874], [3.836, 4.158, 23.348], [2.083, 0.319, 22.861], [0.331, 6.919, 20.834], [3.836, 5.524, 24.823], [5.31, 7.071, 19.202], [2.27, 9.594, 19.268], [3.851, 8.267, 19.812], [2.31, 7.173, 19.22], [0.324, 4.422, 21.208], [3.826, 7.002, 21.22], [5.485, 9.475, 19.485], [7.237, 8.272, 17.473], [7.545, 1.232, 12.713], [4.049, 3.414, 17.373], [9.184, 6.24, 16.038], [9.207, 2.7, 15.138], [6.12, 5.705, 16.49], [0.896, 6.45, 13.914], [6.84, 0.878, 15.493], [3.162, 3.342, 15.738], [5.625, 4.275, 19.35], [6.702, 9.511, 15.872], [5.711, 8.544, 14.802], [9.148, 7.778, 16.89], [2.626, 9.62, 15.89]]}, "structure_after_r2SCAN": {"cell_angstrom": [10.5, 10.5, 30.0], "elements": "O O Si O O O O Si O O O Si O O O Si O Si Si O O O O O O O Si O Si Si O O O Si O O Si O Si O Si O O O O Si O O Si O Si O O O O Si O O Si O O Si Si O O Si Si O Si Si O O O Hf O Hf O Hf Hf Hf Hf Hf O O O O O Hf O O O O O O O Hf O Hf O Hf O Hf O O Hf O Hf O Hf O O O Hf O O O O Hf O O O O O Hf O Hf Hf O O O Hf O Hf O O O O Hf O Hf O O O O O Nb O O O O O O O O Cs Cs Cs O Nb O Nb O Nb Cs", "tags": "01110110011110011111010011011001010100000110011000001100011110110000110111122212122222121112121122212221112212111122212212121121121111112222212111111111111111111111", "positions_angstrom": [[8.967, 6.445, 8.167], [9.962, 10.622, 12.656], [2.327, 2.889, 11.601], [5.013, 6.762, 9.747], [9.405, 0.626, 8.053], [8.267, 6.148, 12.422], [9.223, 4.927, 10.279], [9.169, 3.607, 6.298], [5.308, 5.463, 5.339], [5.578, 3.067, 13.053], [8.188, 8.849, 12.474], [7.6, 7.489, 11.845], [3.504, 7.789, 11.647], [7.286, 8.563, 7.931], [1.901, 3.538, 7.58], [0.79, 0.411, 11.807], [8.414, 0.102, 10.511], [2.038, 4.366, 8.963], [9.621, 10.365, 9.445], [2.824, 9.461, 9.665], [4.008, 9.13, 7.42], [3.631, 4.711, 9.119], [6.119, 5.39, 7.772], [0.86, 5.498, 8.84], [4.564, 10.265, 11.394], [10.718, 8.218, 19.196], [3.455, 10.267, 8.415], [7.944, 3.524, 12.018], [3.234, 9.332, 11.218], [6.698, 5.622, 6.22], [3.082, 10.198, 5.258], [0.458, 0.368, 10.217], [2.336, 0.606, 7.591], [8.432, 10.408, 12.14], [7.866, 4.524, 5.873], [1.301, 1.853, 12.277], [9.377, 0.523, 6.426], [7.292, 7.122, 5.864], [1.704, 3.716, 5.977], [3.676, 7.601, 5.124], [1.979, 0.696, 5.996], [1.965, 9.812, 12.118], [6.01, 7.551, 12.129], [3.804, 6.419, 7.304], [4.608, 0.813, 8.938], [4.467, 4.256, 13.135], [6.145, 1.93, 10.786], [8.884, 2.026, 5.974], [8.414, 7.812, 8.841], [9.402, 3.874, 7.883], [4.685, 5.792, 8.495], [0.396, 0.261, 5.849], [1.648, 3.631, 10.348], [2.943, 3.745, 12.832], [2.661, 4.949, 5.414], [9.754, 5.168, 8.788], [0.123, 4.007, 5.616], [10.355, 4.537, 12.732], [6.82, 2.415, 12.198], [4.683, 5.368, 11.978], [7.746, 7.492, 10.247], [7.172, 8.71, 6.297], [9.049, 4.749, 11.901], [3.538, 2.07, 10.943], [8.358, 9.813, 5.928], [4.127, 9.036, 5.803], [3.829, 6.07, 5.721], [2.122, 2.226, 5.42], [4.807, 6.84, 11.352], [4.773, 1.156, 10.517], [5.762, 9.239, 5.631], [9.697, 8.783, 9.091], [8.542, 3.789, 17.614], [9.127, 4.197, 19.467], [3.717, 2.965, 19.389], [5.479, 10.496, 23.563], [1.977, 6.615, 25.043], [3.726, 2.66, 24.667], [6.961, 2.594, 17.146], [8.974, 5.252, 23.573], [7.254, 6.74, 20.96], [3.727, 7.912, 24.671], [10.717, 6.662, 23.092], [8.979, 9.06, 25.098], [10.715, 1.412, 23.08], [1.977, 9.058, 25.094], [6.739, 2.635, 19.191], [1.976, 5.249, 23.569], [5.419, 10.737, 21.474], [4.442, 4.921, 14.615], [1.989, 2.785, 21.242], [7.23, 9.382, 23.282], [8.885, 2.735, 20.871], [3.726, 6.661, 23.088], [10.765, 5.476, 19.382], [2.077, 9.477, 19.672], [8.974, 3.807, 25.096], [8.976, 10.498, 23.564], [10.723, 4.136, 23.28], [10.712, 6.827, 20.887], [10.726, 9.382, 23.279], [1.975, 10.497, 23.565], [8.971, 1.365, 25.038], [5.458, 5.546, 21.396], [8.975, 9.499, 19.781], [10.704, 10.681, 19.475], [10.722, 2.662, 24.666], [7.225, 4.136, 23.282], [3.732, 1.627, 20.949], [7.228, 6.664, 23.09], [5.457, 2.803, 21.309], [2.002, 10.764, 21.34], [2.014, 4.15, 19.747], [6.866, 11.116, 17.361], [5.478, 1.362, 25.036], [3.728, 4.133, 23.277], [1.977, 3.805, 25.089], [10.728, 1.626, 20.902], [7.224, 1.413, 23.078], [5.477, 9.057, 25.094], [8.959, 7.985, 21.075], [3.727, 9.382, 23.279], [10.876, 2.96, 19.321], [7.228, 7.911, 24.676], [5.015, 2.4, 16.088], [5.414, 4.201, 19.78], [7.224, 2.658, 24.666], [10.211, 10.254, 15.865], [9.034, 5.5, 21.378], [1.968, 1.365, 25.036], [7.162, 1.619, 20.96], [2.554, 3.99, 17.048], [3.687, 6.825, 20.968], [9.023, 10.791, 21.427], [1.997, 9.414, 17.612], [3.705, 5.469, 19.492], [8.973, 6.615, 25.054], [10.725, 7.913, 24.675], [5.473, 3.805, 25.096], [5.477, 5.249, 23.57], [3.724, 1.41, 23.084], [1.955, 7.993, 21.063], [5.476, 6.615, 25.045], [6.865, 8.071, 19.405], [3.903, 10.645, 19.516], [5.48, 9.312, 20.066], [3.934, 8.221, 19.453], [1.953, 5.484, 21.389], [5.451, 8.088, 21.485], [7.144, 10.482, 19.776], [8.82, 9.297, 17.719], [7.431, 1.006, 12.787], [5.606, 4.483, 17.588], [10.705, 7.4, 16.228], [10.784, 2.978, 15.298], [7.645, 6.643, 16.641], [1.207, 6.885, 13.554], [8.138, 1.895, 15.618], [4.221, 4.029, 16.382], [7.259, 5.289, 19.574], [8.226, 10.532, 16.135], [7.296, 9.439, 15.106], [10.74, 8.909, 17.147], [4.437, 9.985, 16.08]]}, "run_times": ["melt and quench of 2 cells with the learned potential PET-MAD, 64 runs (164 atoms): 2,175 to 7,073 s each on 4 vCPUs (AMD EPYC, Intel Xeon).", "r²SCAN relaxation, 127 runs (164 atoms): 113 to 1,420 s each on 16 vCPUs (AMD EPYC, Intel Xeon).", "HSE06 single point, 4 runs (164 atoms): 481 to 994 s each on 16 vCPUs (AMD EPYC, Intel Xeon)."]}